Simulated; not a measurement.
{"series": "The ions of WCl3X, in the gas", "what_changes": "the ligand X", "about": "These values are gathered from the members' own records, and the series may have further members that aren't given here. A pair of members is compared in the methods that have both. The methods disagree on it if two put it in opposite orders, each by more than any stated margin, and it's otherwise too close to tell if one is within that margin. Signs are counted likewise. A percentage is null where the mean size is within the margin. Agreement between methods doesn't show that they're right.", "quantities": [{"quantity": "the vertical ionisation energy, in eV", "methods_and_checks": ["Single points in PySCF, in a triple-zeta basis with diffuse functions (quadruple zeta for CCSD(T)), on ωB97X-D3(BJ) structures, with a shared spin–orbit shift and, unless the value is vertical, zero-point energy. A member may never have been made. The check that follows covers only the members that are marked as within it. On 24 measured vertical ionisation energies of transition metals' compounds (d⁰ and d¹⁰ halides and oxides, metallocenes and two carbonyls), ωB97M-V is off by a mean of 0.22 eV (2.3%), which passes the limit of 5% that was set beforehand, as do its trends."], "members": [{"member": "WHCl3 (X = H)", "ωB97M-V": 8.54, "PBE0-D3(BJ)": 8.44, "r²SCAN-D4": 8.28, "B2GP-PLYP-D3(BJ)": 8.3, "CCSD(T)": 8.4}, {"member": "WFCl3 (X = F)", "ωB97M-V": 8.62, "PBE0-D3(BJ)": 8.49, "r²SCAN-D4": 8.28, "B2GP-PLYP-D3(BJ)": 8.33, "CCSD(T)": 8.44}, {"member": "WCl4 (X = Cl)", "ωB97M-V": 8.52, "PBE0-D3(BJ)": 8.37, "r²SCAN-D4": 8.2, "B2GP-PLYP-D3(BJ)": 8.2, "CCSD(T)": 8.32}, {"member": "WCl3Br (X = Br)", "ωB97M-V": 8.41, "PBE0-D3(BJ)": 8.24, "r²SCAN-D4": 8.07, "B2GP-PLYP-D3(BJ)": 8.05, "CCSD(T)": 8.19}, {"member": "WCl3(NH2) (X = NH2, amido)", "ωB97M-V": 7.88, "PBE0-D3(BJ)": 7.73, "r²SCAN-D4": 7.55, "B2GP-PLYP-D3(BJ)": 7.56, "CCSD(T)": 7.67}, {"member": "WCl3(OH) (X = OH, hydroxo)", "ωB97M-V": 8.21, "PBE0-D3(BJ)": 8.05, "r²SCAN-D4": 7.86, "B2GP-PLYP-D3(BJ)": 7.9, "CCSD(T)": 8.02}], "agreement": {"margin": 0.05, "all methods": {"on_each_member's_sign": {"agree": 6, "disagree": 0}, "on_each_pair's_order": {"agree": 13, "disagree": 0, "too_close_to_tell": 2}}, "PBE0-D3(BJ) against ωB97M-V": {"on_each_member's_sign": {"agree": 6, "disagree": 0}, "on_each_pair's_order": {"agree": 13, "disagree": 0, "too_close_to_tell": 2}, "mean_difference": -0.143, "mean_absolute_difference_as_percent_of_the_mean_size": 1.7, "mean_absolute_difference_in_changes_between_members_as_percent_of_their_mean_size": 9.2}, "r²SCAN-D4 against ωB97M-V": {"on_each_member's_sign": {"agree": 6, "disagree": 0}, "on_each_pair's_order": {"agree": 13, "disagree": 0, "too_close_to_tell": 2}, "mean_difference": -0.323, "mean_absolute_difference_as_percent_of_the_mean_size": 3.9, "mean_absolute_difference_in_changes_between_members_as_percent_of_their_mean_size": 10.8}, "B2GP-PLYP-D3(BJ) against ωB97M-V": {"on_each_member's_sign": {"agree": 6, "disagree": 0}, "on_each_pair's_order": {"agree": 13, "disagree": 0, "too_close_to_tell": 2}, "mean_difference": -0.307, "mean_absolute_difference_as_percent_of_the_mean_size": 3.7, "mean_absolute_difference_in_changes_between_members_as_percent_of_their_mean_size": 14.6}, "CCSD(T) against ωB97M-V": {"on_each_member's_sign": {"agree": 6, "disagree": 0}, "on_each_pair's_order": {"agree": 13, "disagree": 0, "too_close_to_tell": 2}, "mean_difference": -0.19, "mean_absolute_difference_as_percent_of_the_mean_size": 2.3, "mean_absolute_difference_in_changes_between_members_as_percent_of_their_mean_size": 10.4}}}, {"quantity": "the adiabatic ionisation energy, in eV", "methods_and_checks": ["Single points in PySCF, in a triple-zeta basis with diffuse functions (quadruple zeta for CCSD(T)), on ωB97X-D3(BJ) structures, with a shared spin–orbit shift and, unless the value is vertical, zero-point energy. A member may never have been made. Each ion has the lowest form that any start reached. Other isomers weren't searched for, and may lie lower. The check that follows covers only the members that are marked as within it. On 23 measured adiabatic ionisation energies of transition metals' compounds (small oxides, carbonyls, Cp compounds and three monofluorides), ωB97M-V is off by a mean of 0.22 eV (2.9%), which passes the limit of 5% that was set beforehand, as do its trends."], "members": [{"member": "WHCl3 (X = H)", "ωB97M-V": 8.32, "PBE0-D3(BJ)": 8.21, "r²SCAN-D4": 8.09, "B2GP-PLYP-D3(BJ)": 8.11, "CCSD(T)": 8.23}, {"member": "WFCl3 (X = F)", "ωB97M-V": 8.32, "PBE0-D3(BJ)": 8.17, "r²SCAN-D4": 8.01, "B2GP-PLYP-D3(BJ)": 8.08, "CCSD(T)": 8.21}, {"member": "WCl4 (X = Cl)", "ωB97M-V": 8.25, "PBE0-D3(BJ)": 8.09, "r²SCAN-D4": 7.96, "B2GP-PLYP-D3(BJ)": 7.98, "CCSD(T)": 8.13}, {"member": "WCl3Br (X = Br)", "ωB97M-V": 8.18, "PBE0-D3(BJ)": 8.01, "r²SCAN-D4": 7.88, "B2GP-PLYP-D3(BJ)": 7.87, "CCSD(T)": 8.04}, {"member": "WCl3(NH2) (X = NH2, amido)", "ωB97M-V": 7.47, "PBE0-D3(BJ)": 7.3, "r²SCAN-D4": 7.17, "B2GP-PLYP-D3(BJ)": 7.22, "CCSD(T)": 7.36}, {"member": "WCl3(OH) (X = OH, hydroxo)", "ωB97M-V": 7.78, "PBE0-D3(BJ)": 7.62, "r²SCAN-D4": 7.46, "B2GP-PLYP-D3(BJ)": 7.53, "CCSD(T)": 7.68}], "agreement": {"margin": 0.05, "all methods": {"on_each_member's_sign": {"agree": 6, "disagree": 0}, "on_each_pair's_order": {"agree": 13, "disagree": 0, "too_close_to_tell": 2}}, "PBE0-D3(BJ) against ωB97M-V": {"on_each_member's_sign": {"agree": 6, "disagree": 0}, "on_each_pair's_order": {"agree": 14, "disagree": 0, "too_close_to_tell": 1}, "mean_difference": -0.153, "mean_absolute_difference_as_percent_of_the_mean_size": 1.9, "mean_absolute_difference_in_changes_between_members_as_percent_of_their_mean_size": 6.1}, "r²SCAN-D4 against ωB97M-V": {"on_each_member's_sign": {"agree": 6, "disagree": 0}, "on_each_pair's_order": {"agree": 13, "disagree": 0, "too_close_to_tell": 2}, "mean_difference": -0.292, "mean_absolute_difference_as_percent_of_the_mean_size": 3.6, "mean_absolute_difference_in_changes_between_members_as_percent_of_their_mean_size": 8.6}, "B2GP-PLYP-D3(BJ) against ωB97M-V": {"on_each_member's_sign": {"agree": 6, "disagree": 0}, "on_each_pair's_order": {"agree": 14, "disagree": 0, "too_close_to_tell": 1}, "mean_difference": -0.255, "mean_absolute_difference_as_percent_of_the_mean_size": 3.2, "mean_absolute_difference_in_changes_between_members_as_percent_of_their_mean_size": 9.9}, "CCSD(T) against ωB97M-V": {"on_each_member's_sign": {"agree": 6, "disagree": 0}, "on_each_pair's_order": {"agree": 14, "disagree": 0, "too_close_to_tell": 1}, "mean_difference": -0.112, "mean_absolute_difference_as_percent_of_the_mean_size": 1.4, "mean_absolute_difference_in_changes_between_members_as_percent_of_their_mean_size": 5.2}}}, {"quantity": "the adiabatic electron affinity, in eV", "methods_and_checks": ["Single points in PySCF, in a triple-zeta basis with diffuse functions (quadruple zeta for CCSD(T)), on ωB97X-D3(BJ) structures, with a shared spin–orbit shift and, unless the value is vertical, zero-point energy. A member may never have been made. Each ion has the lowest form that any start reached. Other isomers weren't searched for, and may lie lower. The check that follows covers only the members that are marked as within it. On 36 measured adiabatic electron affinities of transition metals' compounds (mostly oxides and carbonyls, with only two halides), ωB97M-V is off by a mean of 0.20 eV (9.8%), which passes the limit of 12% that was set beforehand, as do its trends."], "members": [{"member": "WHCl3 (X = H)", "ωB97M-V": 1.94, "PBE0-D3(BJ)": 1.82, "r²SCAN-D4": 1.73, "B2GP-PLYP-D3(BJ)": 1.78, "CCSD(T)": 1.9}, {"member": "WFCl3 (X = F)", "ωB97M-V": 2.31, "PBE0-D3(BJ)": 2.19, "r²SCAN-D4": 2.09, "B2GP-PLYP-D3(BJ)": 2.17, "CCSD(T)": 2.34}, {"member": "WCl4 (X = Cl)", "ωB97M-V": 2.3, "PBE0-D3(BJ)": 2.12, "r²SCAN-D4": 1.97, "B2GP-PLYP-D3(BJ)": 2.1, "CCSD(T)": 2.26}, {"member": "WCl3Br (X = Br)", "ωB97M-V": 2.34, "PBE0-D3(BJ)": 2.16, "r²SCAN-D4": 2.0, "B2GP-PLYP-D3(BJ)": 2.12, "CCSD(T)": 2.3}, {"member": "WCl3(NH2) (X = NH2, amido)", "ωB97M-V": 2.01, "PBE0-D3(BJ)": 1.86, "r²SCAN-D4": 1.78, "B2GP-PLYP-D3(BJ)": 1.85, "CCSD(T)": 2.01}, {"member": "WCl3(OH) (X = OH, hydroxo)", "ωB97M-V": 2.12, "PBE0-D3(BJ)": 2.0, "r²SCAN-D4": 1.91, "B2GP-PLYP-D3(BJ)": 1.98, "CCSD(T)": 2.14}], "agreement": {"margin": 0.05, "all methods": {"on_each_member's_sign": {"agree": 6, "disagree": 0}, "on_each_pair's_order": {"agree": 11, "disagree": 0, "too_close_to_tell": 4}}, "PBE0-D3(BJ) against ωB97M-V": {"on_each_member's_sign": {"agree": 6, "disagree": 0}, "on_each_pair's_order": {"agree": 11, "disagree": 0, "too_close_to_tell": 4}, "mean_difference": -0.145, "mean_absolute_difference_as_percent_of_the_mean_size": 6.7, "mean_absolute_difference_in_changes_between_members_as_percent_of_their_mean_size": 16.6}, "r²SCAN-D4 against ωB97M-V": {"on_each_member's_sign": {"agree": 6, "disagree": 0}, "on_each_pair's_order": {"agree": 11, "disagree": 0, "too_close_to_tell": 4}, "mean_difference": -0.257, "mean_absolute_difference_as_percent_of_the_mean_size": 11.8, "mean_absolute_difference_in_changes_between_members_as_percent_of_their_mean_size": 33.1}, "B2GP-PLYP-D3(BJ) against ωB97M-V": {"on_each_member's_sign": {"agree": 6, "disagree": 0}, "on_each_pair's_order": {"agree": 12, "disagree": 0, "too_close_to_tell": 3}, "mean_difference": -0.17, "mean_absolute_difference_as_percent_of_the_mean_size": 7.8, "mean_absolute_difference_in_changes_between_members_as_percent_of_their_mean_size": 18.8}, "CCSD(T) against ωB97M-V": {"on_each_member's_sign": {"agree": 6, "disagree": 0}, "on_each_pair's_order": {"agree": 12, "disagree": 0, "too_close_to_tell": 3}, "mean_difference": -0.0117, "mean_absolute_difference_as_percent_of_the_mean_size": 1.3, "mean_absolute_difference_in_changes_between_members_as_percent_of_their_mean_size": 18.5}}}, {"quantity": "the peak of the total cross section for ionisation by electrons, in Å²", "methods_and_checks": ["The binary-encounter-Bethe (BEB) model, on PySCF's Hartree–Fock orbitals with its threshold moved to DFT's ionisation energy, or on G₀W₀'s levels from ωB97X-D3(BJ). Both have core potentials beyond Ne. On 1 measured peak cross section of a transition metal's compound, BEB on Hartree–Fock's levels is off by 0.30 Å² (2.0%), but that is too few to judge."], "members": [{"member": "WHCl3 (X = H)", "BEB on Hartree–Fock's levels": 13.9, "BEB on G₀W₀'s levels": 15.8}, {"member": "WFCl3 (X = F)", "BEB on Hartree–Fock's levels": 13.8, "BEB on G₀W₀'s levels": 16.0}, {"member": "WCl4 (X = Cl)", "BEB on Hartree–Fock's levels": 16.0, "BEB on G₀W₀'s levels": 18.6}, {"member": "WCl3Br (X = Br)", "BEB on Hartree–Fock's levels": 16.8, "BEB on G₀W₀'s levels": 19.5}, {"member": "WCl3(NH2) (X = NH2, amido)", "BEB on Hartree–Fock's levels": 15.8, "BEB on G₀W₀'s levels": 18.7}, {"member": "WCl3(OH) (X = OH, hydroxo)", "BEB on Hartree–Fock's levels": 14.7, "BEB on G₀W₀'s levels": 17.4}], "agreement": {"BEB on G₀W₀'s levels against BEB on Hartree–Fock's levels": {"on_each_member's_sign": {"agree": 6, "disagree": 0}, "on_each_pair's_order": {"agree": 13, "disagree": 2}, "mean_difference": 2.5, "mean_absolute_difference_as_percent_of_the_mean_size": 16.5, "mean_absolute_difference_in_changes_between_members_as_percent_of_their_mean_size": 29.5}}}, {"quantity": "the mean static electronic polarisability, in Å³", "methods_and_checks": ["ωB97M-V without its VV10 term, in PySCF, with all electrons in x2c-TZVPPall and diffuse functions. The polarisability is the electronic part alone, from the dipole in small static fields. The check that follows covers only the members that are marked as within it. On 16 measured polarisabilities (of hydrides, halides, three metallocenes and OsO4), ωB97M-V is off by a mean of 0.31 Å³ (3.6%), which passes the limit of 6% that was set beforehand, as do its trends."], "members": [{"member": "WHCl3 (X = H)", "ωB97M-V": 12.7}, {"member": "WFCl3 (X = F)", "ωB97M-V": 12.7}, {"member": "WCl4 (X = Cl)", "ωB97M-V": 15.3}, {"member": "WCl3Br (X = Br)", "ωB97M-V": 16.5}, {"member": "WCl3(NH2) (X = NH2, amido)", "ωB97M-V": 14.3}, {"member": "WCl3(OH) (X = OH, hydroxo)", "ωB97M-V": 13.4}]}]}